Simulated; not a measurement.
{"formula": "Sc2(SeO3)(SeO4)(TeO3)", "space_group": "P2_1/c", "property": "surface energy and band edges", "of": {"face": "(1 0 0)", "termination": "half a plane of O, with half a plane of O at 0.89 Å and Te at 1.52 Å beneath it as cut"}, "method": {"name": "r²SCAN on a slab, with HSE06 for the band edges that are marked so", "program": "dft", "known_error": "In our tests on ten faces, ionisation energies were on average 0.4 eV off in HSE06 and 0.8 in r²SCAN, and up to 1.1 and 1.7 too low (MgO), and seven faces' affinities 0.3 and 0.4 eV off on average, and up to 0.9 and 1.2; the surface energy is untested."}, "notes": ["The cut isn't flat, but goes round some atoms.", "The cut breaks 5.8 Sc–O (2.00 to 2.11 Å) bonds per nm², for the two new faces together.", "The slab is bare and stoichiometric. A learned potential (PET-OMat) chose its cut and starting positions, from which r²SCAN relaxed it, with its middle held. A reconstruction may have been missed.", "The values leave out spin–orbit coupling.", "The remaining notes are on the crystal's structure and ground state.", "The gap in r²SCAN is typically 20 to 30% too narrow, by our tests."], "caution": "Some of these results are doubtful; see the notes after them.", "values": {"surface_energy_J_per_m2": 0.37, "ionisation_energy_eV": 7.45, "electron_affinity_eV": 3.17, "ionisation_energy_hse06_eV": 8.09, "electron_affinity_hse06_eV": 2.71, "gap_at_face_eV": 4.28, "tensile_surface_stress_averaged_over_directions_N_per_m": 0.6, "outer_atoms_move_out_from_slab_middle_A": {"O": -0.46}}, "structure": {"cell": {"a": 6.549, "b": 11.065, "c": 12.488, "beta": 100.95}, "sites": [["Sc", "4e", 0.1944, 0.1541, 0.4091], ["Sc", "4e", 0.2506, 0.6979, 0.5308], ["Te", "4e", 0.3265, 0.5225, 0.1712], ["Se", "4e", 0.1256, 0.652, 0.7811], ["Se", "4e", 0.2974, 0.1086, 0.0429], ["O", "4e", 0.0765, 0.1927, 0.0044], ["O", "4e", 0.0665, 0.5246, 0.8356], ["O", "4e", 0.0922, 0.2213, 0.7687], ["O", "4e", 0.1474, 0.6457, 0.0986], ["O", "4e", 0.2432, 0.5206, 0.4725], ["O", "4e", 0.2691, 0.7372, 0.8737], ["O", "4e", 0.2682, 0.6198, 0.689], ["O", "4e", 0.3071, 0.0793, 0.5527], ["O", "4e", 0.4247, 0.189, 0.9573], ["O", "4e", 0.4367, 0.1101, 0.3401]], "relaxed_in": "r²SCAN", "starting_structure": "a measured one from the Crystallography Open Database", "slab": {"atoms": 180, "thickness_A": 19.3, "surface_cell": {"a": 11.07, "b": 12.49, "gamma": 90.0}}}, "ground_state": {"method": "r²SCAN", "program": "dft", "energy_above_hull_meV_per_atom": 21, "magnetic_order": "none"}, "notes_on_the_results": {"notes": ["Relaxing moves O atoms by up to 1.4 Å, so the values are of a face that has rearranged, and may no longer end as it was cut."]}, "run_times": {"this_property": ["The learned potential PET-OMat, first guess at the structure, which DFT may not use (60 atoms): 21 s on 4 vCPUs (AMD EPYC).", "The learned potential PET-OMat, screening and relaxations of candidate slabs, 4 runs: from 3.7 min (at most 128 atoms, 1 face) to 20 min (at most 128 atoms, 9 faces) on 16 vCPUs, summing to 38 min.", "r²SCAN relaxation in a fixed cell, 6 runs (cell with vacuum): from 28 s (60 atoms, 6 k-points, 7 steps) to 3.7 min (180 atoms, 4 k-points, 7 steps) on 16 vCPUs, summing to 13 min.", "r²SCAN single point, 12 runs: from 18 s (60 atoms, 16 k-points) to 2.0 min (180 atoms, 4 k-points, cell with vacuum) on 16 vCPUs, summing to 11 min.", "r²SCAN single point with band energies, 4 runs: from 16 s (60 atoms, 12 k-points, bands at 1 k-point) to 7.0 min (180 atoms, 4 k-points, bands at 12 k-points, cell with vacuum) on 16 vCPUs, summing to 13 min.", "r²SCAN single point with band energies (60 atoms, 6 k-points, bands at 1 k-point): 30 s on 4 vCPUs (Intel Xeon).", "HSE06 single point with band energies (60 atoms, 6 k-points, bands at 5 k-points): 62 s on 32 vCPUs (Intel Xeon).", "HSE06 single point, 3 runs (cell with vacuum): from 2.6 min (60 atoms, 4 k-points) to 5.3 min (120 atoms, 2 k-points) on 16 vCPUs (Intel Xeon), summing to 12 min.", "Together these used 24 vCPU-hours.", "These runs were for 3 cuts of its faces together."]}}